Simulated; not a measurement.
{"property": "hyperfine couplings of a paramagnetic defect, as ESR and ENDOR would see them", "host": "monoclinic HfO₂", "formula": "HfO2", "defect": "S on a site of O next to a vacancy of O", "symbol": "S_O–v_O", "charge": 1, "spin_S": "1/2", "lies_on": "site 2 of O's 2 kinds (3 Hf at a mean 2.08 Å in the crystal) and site 2 of O's 2 kinds (3 Hf at a mean 2.08 Å in the crystal)", "method": "Every coupling is calculated by DFT, and not measured, in the plane-wave PAW program VASP 6.6.1 (a patched build), with the tensors as in Szász, Hornos, Marsman and Gali (Phys. Rev. B 88, 075202). Each is under its method's name: the screened hybrid HSE06; DD-PBE0, an unscreened hybrid with a share of 1/ε∞ = 0.22 of exact exchange (with ε∞ from r²SCAN in our DFT code); the meta-GGA r²SCAN; or the GGA PBEsol. With less exact exchange a trapped carrier tends to spread further. The cell has 144 sites, on r²SCAN's lattice from our DFT code, with the Γ point alone, a cutoff of 400 eV and the PAW files Hf_sv, O and S_GW. The starting structure and the spin came from an earlier search over sites, shapes and spins, in r²SCAN and HSE06 in our DFT code. HSE06 relaxed it at that spin, aiming at forces under 0.05 eV/Å. Each method was then made self-consistent at that one structure and spin, from HSE06's orbitals. The contact term includes VASP's perturbative term for the core's polarisation at O, which VASP finds with a GGA's potential in every method. It leaves out the frozen core's polarisation at Hf and S. No quadrupole coupling is given for Hf, as the field gradient there depends too much on the PAW file or on spin–orbit coupling. The calculation is scalar-relativistic, with no spin–orbit coupling, and so has no g shift and no orbital term. It has no vibrations either. Nuclear spins, moments and abundances are from EasySpin's table, after Stone (IAEA INDC(NDS)-0658 and 0650).", "lab_check": "Couplings of a host's own d metal, or of a guest like it, with spin in its d shell are hardly checked, and may be as poor as those of other transition metals. For transition-metal guests' own nuclei, the method missed its check against 28 measured couplings: HSE06's median error in a coupling's size was 39%, with 8 within 30%. DD-PBE0's was 39%, r²SCAN's 51% and PBEsol's 48%. Even the 16 d³ and d⁵ ions of V to Fe, which have little orbital moment, were all too small in size in HSE06, by 30 to 57%. The 5 d⁷ and d⁸ ions of Co, Ni and Cu, whose orbital term is left out, were all too large, by 15 to 216%. For nuclei other than transition-metal guests' own, the method passed its check against 73 measured couplings of 45 centres: HSE06's median error in a coupling's size was 7%, with 65 within 30%. DD-PBE0's was 7%, r²SCAN's 10% and PBEsol's 19%. HSE06's median error in 16 measured quadrupole couplings' sizes was 8%, and 58 of 71 centres had the point group of their source's model. Signs weren't checked, and many of the measured values were read from abstracts or from others' tables. Another 8 measured centres have no finished calculation.", "known_error": "In tests in HSE06 on a few centres, the largest coupling of the atom with the most spin changed by up to 7% in a cell twice as large (5 centres, in SiC, AlN, Si₃N₄ and HfO₂), by up to 3% with a higher cutoff and finer grids (9 centres), and by under 1% when relaxed further (10). In the first two of those tests, weaker couplings changed by up to 11% and 6%. All of those were at the Γ point. For five more centres in smaller cells of InGaZnO₄, In₂O₃ and ZnO, three of them at a mean-value point, the higher cutoff and finer grids changed none by over 4%. In narrower gaps the spin reaches further, and the errors are larger: for Se⁺ in Si, in PBEsol, 512 sites on a mesh changed the nearest Si's coupling by about 20%, and a weaker one by over a factor of two. Each PAW file was tested on a few small radicals or free ions, against all-electron X2C in PySCF in the same functional, with the coupling's operator by our own code. Each isotope below has VASP's error in a for the worst test with s-like spin, and for the worst with pure p or d spin, whose a comes from polarisation alone, where there was such a test. Those errors are percentages of the all-electron HSE06 value, and a positive one lies on the side away from zero. With p or d spin, much of r²SCAN's and PBEsol's difference from HSE06 in a is this error in the core's treatment, so b and the atoms' spins compare the functionals more fairly. The field gradients weren't tested in that way. Quadrupole couplings of B, Zn, Ga, Ge and In may be somewhat off. Searching 61 defects again, with three times the random moves, found a lower state at 7 of their 183 stable charges (4%).", "definitions": "Couplings are for H = S·A·I, with the state's whole spin S, and include the sign of the isotope's magnetic moment. The isotropic part a is the contact term. The axial part b is half of the dipolar principal value of largest size, so an axial tensor has a + 2b along its axis and a − b across it. At g = 2, 28.0 MHz splits a line by 1 mT. Vzz is the electric field gradient's principal value of largest size, and η is |Vxx − Vyy|/|Vzz|. In the methods other than HSE06, b and Vzz are from the principal values whose axes lie nearest to HSE06's. An atom's spin is the net spin, in electrons, of all the space that is nearer to it than to any other atom, so a vacancy's is shared among its neighbours. The parts by angular momentum are those within its PAW sphere, which misses much of a diffuse orbital and can take in some of a neighbour's. Places are in Å from the defect's middle. They and the axes are in the Cartesian frame of the primitive cell below. A small v is a vacancy.", "notes": ["Spin lies in the d shell of Hf. Except in high-spin d⁵ and octahedral d³, the missing orbital term can change its couplings by up to a factor of three, or even their sign."], "structure_in_HSE06": {"in_words": "One S lies 0.94 Å from a 3-fold site of O, with 4 Hf at 2.37 to 2.94 Å and 6 O at 2.75 to 2.96 Å. A 3-fold site of O is empty, 2.15 Å from the S.", "atoms_as_element_x_y_z_spin": ["S -0.40 0.98 -0.16 0.08", "Hf -1.41 -2.10 -0.12 0.21", "Hf 1.17 -1.67 2.10 0.23", "Hf 1.89 0.54 -0.59 0.12", "O 2.65 -0.53 1.05 0.06", "O -0.58 -2.66 1.73 0.05", "Hf -1.43 3.25 -0.01 0.03", "Hf -0.90 0.88 -2.73 0.00", "O 0.89 -0.13 -2.38 0.04", "O -0.01 -0.11 2.73 0.01", "O -2.05 -0.69 -1.59 0.00", "O -2.38 2.10 -1.74 0.00", "O -0.13 -3.51 -0.84 0.04", "O -0.73 2.70 1.99 0.00", "O -2.46 -0.54 1.09 0.00", "Hf -1.73 0.98 2.46 0.00", "O 2.23 -3.19 0.88 0.03", "O -2.97 2.03 0.89 0.00"]}, "spin_on_all_atoms_by_element": {"HSE06": {"Hf": 0.62, "O": 0.3, "S": 0.08}, "DD-PBE0": {"Hf": 0.62, "O": 0.3, "S": 0.08}, "r²SCAN": {"Hf": 0.62, "O": 0.3, "S": 0.08}, "PBEsol": {"Hf": 0.62, "O": 0.31, "S": 0.08}}, "isotopes": {"³³S": {"I": "3/2", "γ/2π_MHz/T": 3.272, "Q_barn": -0.0678, "natural_abundance_percent": 0.76, "tests_on_radicals": {"with s-like spin": {"all_electron_a_in_HSE06_MHz": 230, "VASP's_error_percent": {"HSE06": 1, "r²SCAN": -3, "PBEsol": 3}}, "with pure p spin": {"all_electron_a_in_HSE06_MHz": 34.3, "VASP's_error_percent": {"HSE06": -1, "r²SCAN": -18, "PBEsol": 18}}, "VASP's_error_in_b_in_HSE06_percent": 0}}, "¹⁷⁷Hf": {"I": "7/2", "γ/2π_MHz/T": 1.728, "Q_barn": 3.37, "natural_abundance_percent": 18.6, "tests_on_radicals": {"with pure d spin": "none", "with s-like spin": {"all_electron_a_in_HSE06_MHz": 511, "VASP's_error_percent": {"HSE06": 10, "r²SCAN": 10, "PBEsol": 12}}, "VASP's_error_in_b_in_HSE06_percent": -7}}, "¹⁷O": {"I": "5/2", "γ/2π_MHz/T": -5.774, "Q_barn": -0.0256, "natural_abundance_percent": 0.038, "tests_on_radicals": {"with s-like spin": {"all_electron_a_in_HSE06_MHz": -275, "VASP's_error_percent": {"HSE06": 3, "r²SCAN": 15, "PBEsol": 6}}, "with pure p spin": {"all_electron_a_in_HSE06_MHz": -58.8, "VASP's_error_percent": {"HSE06": 5, "r²SCAN": 69, "PBEsol": 19}}, "VASP's_error_in_b_in_HSE06_percent": 2}}}, "about_the_shells": "No symmetry was imposed on the runs. The approximate point group has those of the crystal's operations that keep the nearby atoms within 0.07 Å (0.2 Å in a flexible network, if its bonds match), and the main spins and their couplings within 15%, in HSE06 or on a mesh if one was run. Spins and tensors are averaged over it, since the supercell and its k-point often have less symmetry than the defect. Where they split like nuclei by more than that, the group found is too low. A shell is the nuclei of one element that lie about as far from the defect's middle and whose principal values match within about 5% of the largest, by symmetry or by chance. Its values are their mean, and its place, neighbours and axis are those of one of them. Only the defect's own atoms, those with the most spin and the most strongly coupled are given, and none that lies nearly as close to the defect's image in the next cell. The values are for one frozen structure, whose spin can be gathered on fewer atoms than ESR finds. A real centre that hops or tunnels between like distortions shows their average, and one on another of the host's sites may differ.", "approximate_point_group": "C1", "shells": [{"nucleus": "³³S", "count": 1, "role": "the defect's own", "place_Å": "-0.40 0.98 -0.16", "from_the_nearest_atom_with_the_most_spin_Å": 3.82, "neighbours": "4 Hf at 2.37 to 2.94 Å", "spin_on_each_atom": {"HSE06": 0.08, "DD-PBE0": 0.08, "r²SCAN": 0.079, "PBEsol": 0.077}, "spin_in_its_sphere_in_HSE06": {"s": 0.007, "p": 0.016, "d": 0.008}, "isotropic_a_MHz": {"HSE06": 34.7, "DD-PBE0": 34.5, "r²SCAN": 36.8, "PBEsol": 30.2}, "axial_b_MHz": {"HSE06": 3.0, "DD-PBE0": 3.03, "r²SCAN": 3.13, "PBEsol": 2.99}, "principal_values_in_HSE06_MHz": [40.7, 31.8, 31.6], "axis_of_b_in_HSE06": "-0.06 0.93 -0.37", "quadrupole_coupling_eQVzz/h_MHz": {"HSE06": 8.42, "DD-PBE0": 8.45, "r²SCAN": 8.45, "PBEsol": 8.46}, "η_in_HSE06": 0.64}, {"nucleus": "¹⁷⁷Hf", "count": 1, "place_Å": "-1.41 -2.10 -0.12", "from_the_nearest_atom_with_the_most_spin_Å": 3.43, "neighbours": "6 O at 2.03 to 2.24 Å and 1 S at 3.24 Å", "spin_on_each_atom": {"HSE06": 0.213, "DD-PBE0": 0.212, "r²SCAN": 0.215, "PBEsol": 0.204}, "spin_in_its_sphere_in_HSE06": {"s": 0.004, "p": 0.006, "d": 0.093}, "isotropic_a_MHz": {"HSE06": 125, "DD-PBE0": 126, "r²SCAN": 127, "PBEsol": 130}, "axial_b_MHz": {"HSE06": 9.47, "DD-PBE0": 9.59, "r²SCAN": 8.9, "PBEsol": 9.42}, "principal_values_in_HSE06_MHz": [144, 118, 113], "axis_of_b_in_HSE06": "0.79 0.61 -0.05"}, {"nucleus": "¹⁷⁷Hf", "count": 1, "role": "the one with the most spin in HSE06", "place_Å": "1.17 -1.67 2.10", "neighbours": "6 O at 2.04 to 2.22 Å", "spin_on_each_atom": {"HSE06": 0.229, "DD-PBE0": 0.227, "r²SCAN": 0.226, "PBEsol": 0.212}, "spin_in_its_sphere_in_HSE06": {"s": 0.003, "p": 0.007, "d": 0.111}, "isotropic_a_MHz": {"HSE06": 88.4, "DD-PBE0": 88.4, "r²SCAN": 88.3, "PBEsol": 87.4}, "axial_b_MHz": {"HSE06": 11.0, "DD-PBE0": 11.1, "r²SCAN": 10.4, "PBEsol": 10.8}, "principal_values_in_HSE06_MHz": [110, 79.9, 74.9], "axis_of_b_in_HSE06": "0.39 -0.30 0.87"}, {"nucleus": "¹⁷⁷Hf", "count": 1, "place_Å": "-1.43 3.25 -0.01", "from_the_nearest_atom_with_the_most_spin_Å": 5.95, "neighbours": "6 O at 2.03 to 2.28 Å and 1 S at 2.50 Å", "spin_on_each_atom": {"HSE06": 0.025, "DD-PBE0": 0.025, "r²SCAN": 0.027, "PBEsol": 0.025}, "spin_in_its_sphere_in_HSE06": {"s": 0.001, "p": 0.002, "d": 0.016}, "isotropic_a_MHz": {"HSE06": 45.2, "DD-PBE0": 45.6, "r²SCAN": 46.2, "PBEsol": 46.3}, "axial_b_MHz": {"HSE06": 2.56, "DD-PBE0": 2.59, "r²SCAN": 2.6, "PBEsol": 2.56}, "principal_values_in_HSE06_MHz": [50.4, 42.9, 42.5], "axis_of_b_in_HSE06": "-0.55 0.78 0.31"}, {"nucleus": "¹⁷⁷Hf", "count": 1, "place_Å": "1.89 0.54 -0.59", "from_the_nearest_atom_with_the_most_spin_Å": 3.56, "neighbours": "5 O at 2.07 to 2.16 Å and 1 S at 2.37 Å", "spin_on_each_atom": {"HSE06": 0.123, "DD-PBE0": 0.123, "r²SCAN": 0.119, "PBEsol": 0.123}, "spin_in_its_sphere_in_HSE06": {"s": 0.001, "p": 0.003, "d": 0.055}, "isotropic_a_MHz": {"HSE06": 8.1, "DD-PBE0": 8.59, "r²SCAN": 7.3}, "axial_b_MHz": {"HSE06": 4.92, "DD-PBE0": 5.01, "r²SCAN": 4.57, "PBEsol": 5.28}, "principal_values_in_HSE06_MHz": [17.9, 4.62, 1.73], "axis_of_b_in_HSE06": "0.36 0.92 -0.13"}, {"nucleus": "¹⁷O", "count": 1, "place_Å": "2.65 -0.53 1.05", "from_the_nearest_atom_with_the_most_spin_Å": 2.15, "neighbours": "4 Hf at 2.10 to 2.29 Å", "spin_on_each_atom": {"HSE06": 0.063, "DD-PBE0": 0.063, "r²SCAN": 0.061, "PBEsol": 0.06}, "spin_in_its_sphere_in_HSE06": {"s": 0.001, "p": 0.014}, "isotropic_a_MHz": {"HSE06": -8.29, "DD-PBE0": -8.26, "r²SCAN": -10.9, "PBEsol": -6.51}, "core's_part_of_a_in_HSE06_MHz": 2.48, "axial_b_MHz": {"HSE06": -4.01, "DD-PBE0": -4.04, "r²SCAN": -4.25, "PBEsol": -3.73}, "principal_values_in_HSE06_MHz": [-16.3, -4.39, -4.18], "axis_of_b_in_HSE06": "0.72 0.34 0.61", "quadrupole_coupling_eQVzz/h_MHz": {"HSE06": 0.8, "DD-PBE0": 0.8, "r²SCAN": 0.81, "PBEsol": 0.77}, "η_in_HSE06": 0.53}, {"nucleus": "¹⁷⁷Hf", "count": 1, "place_Å": "-1.76 -4.21 2.49", "from_the_nearest_atom_with_the_most_spin_Å": 3.89, "neighbours": "7 O at 2.04 to 2.24 Å", "spin_on_each_atom": {"HSE06": 0.006, "DD-PBE0": 0.006, "r²SCAN": 0.007, "PBEsol": 0.008}, "spin_in_its_sphere_in_HSE06": {"d": 0.006}, "isotropic_a_MHz": {"HSE06": 13.2, "r²SCAN": 12.9, "PBEsol": 14.2}, "axial_b_MHz": {"HSE06": -0.34, "DD-PBE0": -0.35, "r²SCAN": -0.35, "PBEsol": -0.36}, "principal_values_in_HSE06_MHz": [13.9, 13.2, 12.5]}, {"nucleus": "¹⁷⁷Hf", "count": 1, "place_Å": "3.37 0.98 2.51", "from_the_nearest_atom_with_the_most_spin_Å": 3.47, "neighbours": "7 O at 2.04 to 2.24 Å", "spin_on_each_atom": {"HSE06": 0.004, "DD-PBE0": 0.004, "r²SCAN": 0.004, "PBEsol": 0.005}, "spin_in_its_sphere_in_HSE06": {"d": 0.003}, "isotropic_a_MHz": {"HSE06": 12.8, "DD-PBE0": 13.1, "r²SCAN": 12.7, "PBEsol": 15.5}, "axial_b_MHz": {"HSE06": 0.45, "DD-PBE0": 0.46, "r²SCAN": 0.45, "PBEsol": 0.5}, "principal_values_in_HSE06_MHz": [13.7, 12.6, 12.2], "axis_of_b_in_HSE06": "0.22 0.75 0.62"}], "agreement_between_methods": {"about": "Each is against HSE06. The overlap is 1 − Σ|s − s′|/Σ(|s| + |s′|) over all atoms, and is 1 where their spins are the same. The counts and the mean are over the shells above that have a principal value of 5 MHz or more in HSE06, and the mean is of the changes' sizes, in the principal value whose axis lies nearest to that of HSE06's largest. DD-PBE0 has nearly HSE06's share of exact exchange in this host, so their agreement is little test.", "DD-PBE0": {"overlap_of_the_atoms'_spins": 1.0, "shells_with_the_same_sign_of_a": "8 of 8", "same_strongest_shell": true, "mean_change_in_the_largest_principal_value_percent": 1}, "r²SCAN": {"overlap_of_the_atoms'_spins": 0.99, "shells_with_the_same_sign_of_a": "8 of 8", "same_strongest_shell": true, "mean_change_in_the_largest_principal_value_percent": 5}, "PBEsol": {"overlap_of_the_atoms'_spins": 0.96, "shells_with_the_same_sign_of_a": "8 of 8", "same_strongest_shell": true, "mean_change_in_the_largest_principal_value_percent": 12}}, "host_crystal": {"space_group": "P2_1/c", "primitive_cell_Å": ["5.1136 0.0000 -0.0068", "0.0000 5.1816 0.0000", "-0.8647 0.0000 5.2237"], "supercell_matrix": [[-1, 2, -1], [1, 2, 1], [2, -1, -1]], "nearest_image_Å": 12.4}, "run_times": ["a rough start in PBEsol or PBEsol+U, an HSE06 relaxation, and the couplings in HSE06 and then in the three other methods, in VASP (143 atoms): 4,537 s on 16 vCPUs (Intel Xeon)."]}